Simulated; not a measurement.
{"material": "amorphous SiO₂/largely crystalline HfO₂ with an oxide layer of 75% Ba and 25% Nb", "family": "dipole layers between amorphous silica and largely crystalline hafnia", "design": {"dopant": "Nb", "codopant": "Ba", "share": 75}, "added_cations_1e14_per_cm2": {"Ba": 5.44, "Nb": 1.81}, "method": "Learned potentials made this structure. NEP89 quenched the two films, and PET-MAD relaxed them, and then, with every mass set to 25 u, melted the middle of the stack at 5000 K, held it at 3200 K for 4.5 ps, cooled it to 1400 K in 9 ps and then to 100 K, and relaxed it. r²SCAN at 500 eV (PAW, Γ point, dipole correction) then relaxed it for up to 12 steps, towards 0.12 eV/Å. Atoms tagged 0 stayed where the potentials put them, and those tagged 2 moved as one body. The undoped stacks' and crystalline oxides' values were calculated beforehand in the DFT code, with the same PAW files. A threshold shift is the vacuum step of a blank, which is the same stack with a layer of HfO₂, less this stack's.", "check_against_measurements": "This method missed its check: for six elements, differences between mean shifts were 0.32 V off, where 0.25 was allowed and predicting no change gives 0.44. That supports a large change's direction, and not its size. The other quantities are unchecked. No measured shift was compared for Ba. No measured shift was compared for Nb.", "limits": "There is no silicon channel, gate metal or fixed charge, and the layer was put at the interface by hand. The potentials have no explicit long-range electrostatics. PET-MAD's energies favour large dipoles more than r²SCAN's do, so it probably exaggerates differences between layers. The slab's free faces can set its gap. The melt's height is fixed by an assumed volume for each oxide, which the added thickness mostly repeats.", "note": "This is one small glass. Its step scatters from glass to glass by 0.6 to 1.2 V, depending on the layer, so only the mean of many is a prediction. A state's shares are as the DFT code divides it among the atoms, and another division would give other shares.", "zero_of_the_shifts": "The blank only adds HfO₂ to HfO₂, which should shift nothing, yet its vacuum step lies 0.26 ± 0.05 V from that of the stack with no layer, for an unknown cause. So the zero of these shifts is unsure by about that much, and those from the blank were mostly more negative than the measured ones.", "threshold_shift_of_all_cells_V": {"mean": -1.18, "standard_error": 0.075, "cells": 127, "mean_from_the_stack_with_no_layer": -0.92}, "r2SCAN": {"vacuum_step_hafnia_less_silica_eV": -0.831, "slab_gap_eV": 3.642, "highest_filled_state_shares": {"Si": 0.0, "O": 0.94, "Hf": 0.04, "Ba": 0.02, "Nb": 0.0}, "lowest_empty_state_shares": {"Si": 0.0, "O": 0.31, "Hf": 0.09, "Ba": 0.02, "Nb": 0.58}, "threshold_shift_V": -1.19, "largest_force_left_eV_per_angstrom": 0.293, "dopants": {"Ba": {"effective_coordination_number": 5.14, "oxygen_bond_angstrom": 2.701, "share_of_its_oxygens_on_Si": 0.48, "share_of_its_oxygens_on_Hf": 0.44}, "Nb": {"effective_coordination_number": 4.25, "oxygen_bond_angstrom": 1.889, "share_of_its_oxygens_on_Si": 0.0, "share_of_its_oxygens_on_Hf": 0.78}}, "Si_O_Si_bridges": 45, "oxygens_on_one_Si": 6, "O_O_bonds": 0}, "structure_from_the_learned_potentials": {"cell_angstrom": [10.5, 10.5, 30.0], "elements": "Si O O Si O O Si O O O O O O O O O O O Si Si O Si O O O O Si Si O O Si O O Si Si O Si O Si Si O O O O Si Si O O O O O O O Si Si O O O Si Si Si O O Si O O O Si O O O Si O Hf Hf O Hf O O O Hf O O Hf O O O O O O Hf Hf Hf O O O O Hf O Hf Hf O O Hf Hf O O Hf O Hf Hf O Hf O Hf O Hf O O O O O Hf O O Hf O O O Hf O O O O O O O O O O O Hf O Hf O Ba O Ba Nb O Ba O O O Nb Ba Ba O O O O Ba O", "tags": "1101100101110010011011110110010001000101000001111001001000110110100010101112221221122122211212112222111212211222211211112211221211212112212211121111111111111111111", "positions_angstrom": [[4.208, 10.038, 11.622], [3.19, 6.719, 9.906], [6.627, 9.704, 5.571], [9.674, 1.185, 11.135], [7.737, 6.35, 12.435], [6.718, 4.893, 7.764], [4.509, 2.993, 8.478], [5.89, 2.886, 9.318], [7.6, 8.615, 7.862], [10.172, 0.965, 12.624], [5.205, 5.999, 11.652], [6.938, 9.657, 10.206], [5.556, 5.339, 5.427], [1.045, 4.351, 6.088], [4.042, 9.796, 10.039], [8.348, 3.036, 8.428], [1.243, 9.675, 5.701], [7.263, 4.663, 10.445], [1.817, 6.493, 10.76], [0.204, 8.68, 6.478], [4.313, 8.555, 12.298], [7.101, 10.359, 11.659], [3.006, 0.444, 12.193], [1.625, 2.153, 13.656], [4.457, 6.346, 7.547], [8.02, 1.195, 11.281], [4.141, 6.905, 12.542], [7.862, 9.688, 6.647], [9.864, 2.401, 6.391], [1.074, 5.034, 10.462], [4.021, 10.445, 8.587], [7.293, 3.114, 5.979], [2.915, 6.08, 5.454], [0.94, 3.397, 10.068], [3.371, 5.82, 8.61], [4.822, 3.277, 6.898], [7.117, 3.914, 9.008], [10.282, 10.421, 10.243], [1.555, 5.878, 6.344], [6.814, 6.128, 11.192], [3.652, 4.265, 9.027], [3.831, 10.454, 5.467], [1.917, 5.953, 7.925], [3.85, 1.557, 8.676], [6.113, 4.17, 6.426], [2.664, 2.046, 12.38], [6.707, 7.095, 9.883], [9.809, 2.539, 14.926], [5.561, 0.422, 11.951], [1.891, 1.73, 6.32], [5.171, 9.845, 7.605], [2.049, 2.591, 10.946], [8.015, 0.734, 7.136], [0.844, 2.901, 6.824], [0.166, 1.416, 14.142], [9.223, 9.119, 5.969], [2.683, 10.059, 7.752], [0.941, 3.118, 8.438], [10.458, 8.879, 9.676], [7.546, 8.379, 9.445], [2.395, 0.167, 6.265], [2.518, 6.488, 12.246], [7.57, 9.544, 12.916], [8.362, 2.306, 6.957], [0.954, 7.87, 10.538], [4.749, 7.971, 5.548], [0.517, 7.113, 6.086], [4.431, 6.442, 5.933], [9.06, 8.134, 9.951], [0.293, 8.938, 8.085], [10.057, 2.671, 10.575], [5.069, 9.499, 6.006], [7.604, 10.432, 20.371], [3.808, 2.232, 19.934], [7.276, 2.053, 20.389], [3.735, 9.116, 22.753], [4.853, 7.368, 23.042], [6.218, 0.365, 24.515], [0.181, 0.027, 14.935], [3.734, 5.621, 22.754], [4.85, 0.367, 23.04], [4.091, 4.268, 18.676], [0.823, 6.497, 15.549], [7.516, 9.11, 24.143], [3.735, 2.119, 22.752], [0.647, 1.231, 18.268], [8.986, 5.614, 22.754], [6.262, 2.111, 22.556], [8.66, 0.361, 24.565], [8.137, 8.494, 16.001], [7.602, 7.634, 17.75], [2.268, 9.115, 24.147], [8.104, 5.82, 20.48], [3.411, 3.868, 24.566], [1.937, 3.558, 20.079], [7.342, 4.032, 20.63], [8.66, 3.859, 24.564], [4.85, 3.869, 23.04], [8.665, 7.362, 24.571], [7.513, 2.11, 24.14], [0.383, 2.03, 20.131], [10.012, 7.058, 20.902], [2.61, 6.559, 20.322], [2.265, 2.117, 24.142], [4.472, 5.546, 20.19], [0.969, 3.867, 24.516], [8.987, 9.11, 22.753], [2.649, 8.546, 20.792], [4.774, 7.573, 20.984], [10.104, 7.362, 23.045], [10.1, 3.862, 23.041], [1.016, 9.106, 22.563], [7.515, 5.611, 24.143], [10.118, 0.361, 20.99], [5.902, 9.264, 20.173], [3.417, 7.369, 24.573], [9.322, 9.068, 20.28], [7.542, 7.812, 20.387], [1.094, 9.048, 19.711], [4.4, 3.546, 16.005], [6.264, 9.108, 22.559], [6.223, 7.362, 24.516], [0.97, 5.345, 20.285], [10.048, 4.05, 20.891], [6.219, 3.865, 24.514], [2.265, 5.617, 24.146], [3.706, 9.315, 19.386], [1.012, 2.111, 22.558], [6.444, 6.543, 16.419], [2.135, 10.402, 18.415], [6.263, 5.612, 22.558], [1.913, 8.837, 17.089], [1.013, 5.611, 22.56], [4.672, 3.758, 21.036], [8.93, 2.207, 19.288], [3.411, 0.368, 24.565], [8.985, 2.11, 22.75], [4.352, 6.597, 14.073], [0.974, 7.362, 24.521], [0.969, 0.367, 24.515], [4.942, 0.525, 20.941], [5.253, 5.196, 17.184], [6.231, 8.988, 18.242], [10.101, 0.361, 23.041], [0.85, 5.832, 18.334], [5.759, 8.693, 15.024], [2.269, 0.963, 20.26], [8.926, 0.373, 16.835], [5.261, 2.21, 17.068], [3.6, 1.414, 17.962], [9.532, 8.213, 13.894], [3.904, 2.977, 12.76], [6.012, 0.97, 16.019], [9.182, 8.863, 18.397], [1.713, 6.972, 17.053], [2.586, 4.645, 14.527], [9.232, 4.003, 17.11], [6.632, 3.628, 17.139], [5.95, 6.059, 18.996], [5.821, 2.011, 19.026], [8.605, 5.957, 18.607], [6.31, 3.192, 12.719], [3.397, 6.239, 16.805]]}, "structure_after_r2SCAN": {"cell_angstrom": [10.5, 10.5, 30.0], "elements": "Si O O Si O O Si O O O O O O O O O O O Si Si O Si O O O O Si Si O O Si O O Si Si O Si O Si Si O O O O Si Si O O O O O O O Si Si O O O Si Si Si O O Si O O O Si O O O Si O Hf Hf O Hf O O O Hf O O Hf O O O O O O Hf Hf Hf O O O O Hf O Hf Hf O O Hf Hf O O Hf O Hf Hf O Hf O Hf O Hf O O O O O Hf O O Hf O O O Hf O O O O O O O O O O O Hf O Hf O Ba O Ba Nb O Ba O O O Nb Ba Ba O O O O Ba O", "tags": "1101100101110010011011110110010001000101000001111001001000110110100010101112221221122122211212112222111212211222211211112211221211212112212211121111111111111111111", "positions_angstrom": [[4.329, 9.959, 11.631], [3.139, 6.748, 9.878], [6.627, 9.704, 5.571], [9.764, 1.175, 11.18], [7.348, 6.209, 12.55], [6.718, 4.893, 7.764], [4.509, 2.993, 8.478], [5.895, 2.89, 9.297], [7.6, 8.615, 7.862], [10.359, 0.956, 12.648], [5.038, 5.91, 11.388], [7.092, 9.795, 10.1], [5.556, 5.339, 5.427], [1.045, 4.351, 6.088], [4.153, 9.793, 10.032], [8.348, 3.036, 8.428], [1.243, 9.675, 5.701], [7.301, 4.729, 10.386], [1.793, 6.471, 10.751], [0.204, 8.68, 6.478], [4.263, 8.442, 12.25], [7.304, 10.35, 11.612], [3.182, 0.472, 12.145], [1.842, 2.249, 13.527], [4.457, 6.346, 7.547], [8.134, 1.253, 11.359], [4.116, 6.786, 12.43], [7.862, 9.688, 6.647], [9.864, 2.401, 6.391], [1.077, 5.015, 10.437], [4.021, 10.445, 8.587], [7.293, 3.114, 5.979], [2.915, 6.08, 5.454], [1.025, 3.379, 10.061], [3.371, 5.82, 8.61], [4.822, 3.277, 6.898], [7.117, 3.914, 9.008], [10.308, 10.38, 10.283], [1.555, 5.878, 6.344], [6.668, 6.088, 11.127], [3.652, 4.265, 9.027], [3.831, 10.454, 5.467], [1.917, 5.953, 7.925], [3.85, 1.557, 8.676], [6.113, 4.17, 6.426], [2.904, 2.095, 12.276], [6.664, 7.212, 9.951], [10.07, 2.749, 14.783], [5.749, 0.131, 12.094], [1.891, 1.73, 6.32], [5.171, 9.845, 7.605], [2.213, 2.614, 10.864], [8.015, 0.734, 7.136], [0.844, 2.901, 6.824], [0.412, 1.583, 14.081], [9.223, 9.119, 5.969], [2.683, 10.059, 7.752], [0.941, 3.118, 8.438], [10.456, 8.855, 9.68], [7.572, 8.418, 9.444], [2.395, 0.167, 6.265], [2.475, 6.433, 12.244], [8.049, 9.405, 12.628], [8.362, 2.306, 6.957], [0.942, 7.86, 10.567], [4.749, 7.971, 5.548], [0.517, 7.113, 6.086], [4.431, 6.442, 5.933], [9.078, 8.064, 9.902], [0.293, 8.938, 8.085], [10.18, 2.641, 10.615], [5.069, 9.499, 6.006], [8.238, 10.532, 20.078], [4.374, 2.386, 19.655], [7.765, 2.158, 20.174], [4.392, 9.236, 22.504], [5.51, 7.487, 22.792], [6.875, 0.484, 24.265], [0.52, 0.276, 14.98], [4.391, 5.741, 22.504], [5.508, 0.486, 22.79], [4.701, 4.307, 18.418], [1.281, 6.715, 15.391], [8.173, 9.23, 23.893], [4.392, 2.238, 22.502], [1.183, 1.346, 18.045], [9.643, 5.733, 22.504], [6.919, 2.23, 22.306], [9.317, 0.48, 24.315], [8.664, 8.581, 15.753], [8.123, 7.679, 17.463], [2.925, 9.234, 23.897], [8.806, 5.892, 20.316], [4.068, 3.988, 24.316], [2.506, 3.657, 19.812], [7.847, 4.189, 20.28], [9.317, 3.979, 24.314], [5.507, 3.989, 22.79], [9.322, 7.482, 24.321], [8.17, 2.229, 23.891], [0.947, 2.126, 19.882], [10.682, 7.176, 20.661], [3.263, 6.657, 20.014], [2.922, 2.236, 23.892], [5.113, 5.668, 19.906], [1.626, 3.987, 24.266], [9.644, 9.23, 22.503], [3.288, 8.661, 20.522], [5.396, 7.679, 20.737], [10.761, 7.482, 22.796], [10.757, 3.981, 22.791], [1.673, 9.225, 22.313], [8.172, 5.731, 23.893], [10.758, 0.437, 20.738], [6.54, 9.36, 19.923], [4.074, 7.489, 24.323], [9.938, 9.142, 20.023], [8.153, 7.867, 20.198], [1.72, 9.116, 19.434], [4.879, 3.691, 15.672], [6.921, 9.228, 22.309], [6.88, 7.482, 24.266], [1.61, 5.465, 20.032], [10.599, 4.244, 20.628], [6.876, 3.985, 24.264], [2.922, 5.737, 23.896], [4.322, 9.453, 19.134], [1.669, 2.23, 22.308], [7.055, 6.511, 16.061], [2.695, 10.543, 18.15], [6.92, 5.732, 22.308], [2.439, 9.022, 16.801], [1.67, 5.73, 22.31], [5.267, 3.865, 20.781], [9.467, 2.306, 19.132], [4.068, 0.488, 24.315], [9.642, 2.229, 22.5], [4.519, 6.362, 13.897], [1.631, 7.481, 24.271], [1.626, 0.486, 24.266], [5.638, 0.678, 20.678], [5.692, 5.358, 16.856], [6.9, 9.149, 18.005], [10.758, 0.481, 22.791], [1.363, 5.938, 18.121], [6.436, 8.324, 14.388], [2.871, 1.08, 19.999], [9.154, 0.458, 16.822], [5.76, 2.362, 16.797], [4.12, 1.554, 17.682], [10.322, 8.633, 13.85], [4.137, 3.006, 12.676], [6.572, 1.226, 15.698], [9.761, 8.864, 18.153], [2.19, 7.17, 16.878], [2.736, 4.568, 14.546], [9.647, 4.085, 17.009], [7.094, 3.796, 16.819], [6.34, 6.338, 18.55], [6.414, 2.111, 18.707], [9.099, 6.062, 18.398], [6.47, 3.666, 13.288], [3.835, 6.367, 16.634]]}, "run_times": ["melt and quench of 2 cells with the learned potential PET-MAD, 64 runs (163 atoms): 2,901 to 10,385 s each on 4 vCPUs (AMD EPYC, Intel Xeon).", "r²SCAN relaxation, 127 runs (163 atoms): 127 to 1,508 s each on 16 vCPUs (AMD EPYC, Intel Xeon).", "HSE06 single point, 4 runs (163 atoms): 476 to 915 s each on 16 vCPUs (AMD EPYC, Intel Xeon)."]}